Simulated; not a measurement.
{"formula": "MgV(CO3)2", "space_group": "R-3", "property": "refractive index and optical absorption", "method": {"name": "r²SCAN+U by independent particles, moved to HSE06's gap, without excitons, local fields, phonons or spin–orbit coupling", "program": "dft", "known_error": "We have no test on magnets, and in our tests on 54 other crystals with direct gaps over 1.2 eV, it missed the refractive index measured below the gap by 3% on average."}, "notes": ["In a magnet one shift for all transitions is crude, and those within an ion's own shell, which colour many such crystals, are missing.", "The onsets share the error of HSE06's gap. In our tests on seven magnetic oxides of Ti or V, HSE06's gap was 0.9 to 2.2 eV wider than the measured one.", "The remaining notes are on the crystal's structure and ground state.", "In our tests on oxides, the gap in r²SCAN with a U missed measured ones by 0.5 eV on average, and was about as often too wide as too narrow.", "r²SCAN+U can choose the wrong magnetic order, or give one to a crystal that really has none."], "caution": "Some of these results are doubtful; see the notes after them.", "values": {"refractive_index_at_long_wavelengths": 1.73, "electronic_permittivity": 3.0, "refractive_index_at_589_nm": 1.76, "refractive_index_at_589_nm_by_polarisation": {"across c": 1.83, "along c": 1.61}, "birefringence_at_long_wavelengths": 0.205, "birefringence_at_589_nm": 0.219, "abbe_number": 44, "onset_of_direct_absorption_at_1_per_μm_eV": 4.11, "onset_above_band_gap_eV": 0.09, "onset_of_direct_absorption_at_10_per_μm_eV": 4.8, "direct_absorption_at_589_nm_per_μm": 0, "efficiency_of_an_ideal_solar_cell_0.5_μm_thick_by_direct_absorption_percent": 0.0}, "structure": {"cell": {"a": 4.689, "c": 15.048}, "sites": [["Mg", "3a", 0, 0, 0], ["V", "3b", 0, 0, 0.5], ["C", "6c", 0, 0, 0.2515], ["O", "18f", 0.0085, 0.2782, 0.7487]], "relaxed_in": "r²SCAN+U (U = 1 eV on V)", "starting_structure": "a calculated one from the Open Quantum Materials Database"}, "ground_state": {"method": "r²SCAN+U", "program": "dft", "energy_above_hull_meV_per_atom": 15, "magnetic_order": "antiferromagnetic"}, "notes_on_the_results": {"notes": ["Every transition is moved up by 1.10 eV, which makes the least direct gap 4.06 eV, as in HSE06. The band gap in HSE06 is 4.02 eV, and without phonons nothing is absorbed between the two.", "The transition across r²SCAN+U's least direct gap is forbidden or nearly so: its Kane energy 2|p|²/m is under 0.01 eV. No transition at that point up to 3.0 eV higher has a mean Kane energy of 1 eV.", "Some polarisation reaches 1 per μm at 4.08 eV, and at 4.17 eV all of them do, a spread of 0.09 eV. By axis, it is first reached at 4.12 eV across c and 4.09 eV along c.", "Up to 11 eV, the mean ε₂, smoothed, has peaks of 0.59 at 4.4 eV, 0.85 at 4.9 eV and 4.2 at 9.3 eV.", "The order of its spins splits polarisations that the given structure makes alike, so the spread of the onsets is unsure, and the birefringence may owe something to that order."]}, "run_times": {"this_property": ["HSE06 single point with band energies (20 atoms, 48 k-points, bands at 6 k-points, spin-polarised): 59 s on 16 vCPUs (AMD EPYC).", "r²SCAN+U single point with independent-particle optics, 2 runs (20 atoms, 224 k-points, spin-polarised): 54 s (1 k-point for the optics, 39 empty bands) and 32 min (58 empty bands) on 16 vCPUs (AMD EPYC).", "Together these used 9.1 vCPU-hours."]}}